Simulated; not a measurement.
{"formula": "CdZnTe2", "space_group": "Cm", "property": "point defect", "of": {"defect": "In on Cd's site", "site": ["Cd", "2a", 0, 0, 0]}, "method": {"name": "HSE06 supercell at one k-point, with the atoms held where r²SCAN+rVV10 left them after a search in PBEsol, and corrected for its size", "program": "VASP 6.6.1, with our DFT code for the band gap and the permittivities, and pydefect 0.10.1 for the correction"}, "notes": ["Charges from +1 to −1 were calculated, in a supercell of 48 atoms whose images lie 10.6 Å apart. There, at one mean-value k-point, away from Γ, VASP relaxed eleven defect structures with PBEsol, and then, with r²SCAN+rVV10, the best at each charge that the defect held. A relaxation stops, often at its first step in the second functional, once it is predicted to gain under 4 meV more in the first or 8 meV in the second, and that gain is counted. One that runs out of steps may have up to 50 meV left. The size correction (after Kumagai and Oba) uses a static permittivity of 10.0 to 10.6 by axis. Of two sites it is on the one that is lowest at a charge of +1, by 0.01 eV in PBEsol. Its other charges were started only there, and on another site its levels may differ.", "The remaining notes are on the crystal's structure and ground state.", "The gap in r²SCAN+rVV10 is typically 20 to 30% too narrow, by our tests.", "With spin–orbit coupling a gap in r²SCAN+rVV10 is usually too narrow, so it needn't be nearer the real one than the gap without."], "caution": "Some of these results are doubtful; see the notes after them.", "values": {"host_band_gap_eV": 1.84, "stable_charges": [1, -1], "further_charges_may_be_stable": true, "transition_levels": [{"charges": "+1/-1", "above_valence_band_eV": 1.75, "below_conduction_band_eV": 0.09}]}, "structure": {"cell": {"a": 16.469, "b": 4.433, "c": 7.714, "beta": 117.39}, "sites": [["Cd", "2a", 0, 0, 0], ["Cd", "2a", 0.2414, 0, 0.9093], ["Zn", "2a", 0.4921, 0, 0.4873], ["Zn", "2a", 0.7496, 0, 0.4172], ["Te", "2a", 0.0501, 0, 0.6985], ["Te", "2a", 0.3097, 0, 0.3185], ["Te", "2a", 0.5676, 0, 0.248], ["Te", "2a", 0.8088, 0, 0.7966]], "relaxed_in": "r²SCAN+rVV10", "starting_structure": "a calculated one from the Alexandria database"}, "ground_state": {"method": "r²SCAN+rVV10", "program": "our DFT code", "energy_above_hull_meV_per_atom": 19, "magnetic_order": "none"}, "notes_on_the_results": {"notes": ["VASP then ran HSE06 on four of the defect's structures and on the perfect cell, with the atoms held. Those are the states that were stable in r²SCAN or might become so, and the hybrid hasn't tested any other charge. The valence-band top is the perfect cell's highest level, moved by r²SCAN's step from its k-point to the true top, and the gap of 1.8 eV is HSE06's by our DFT code. These values leave out spin–orbit coupling, which narrows the ground state's gap by 0.25 eV.", "As the Fermi level rises through the gap, the defect's charge goes from +1 to −1. (+1/−1) lies 1.75 eV above the valence-band top and 0.09 eV below the conduction-band bottom. It takes more than one electron at once, but there the charge 0 lies 0.07 eV higher by a hydrogen-like estimate, so near that a negative U isn't shown.", "Counting from the valence-band top, the study from r²SCAN+rVV10's energies, in the same gap, has (+1/−1) at 1.60 eV.", "At a charge of +1, it has 4 Te at 2.78 Å, where Cd had 4 Te at 2.80 Å. At a charge of −1, it has 6 Te at 2.91 to 3.54 Å, 1 Zn at 3.11 Å and 1 Cd at 3.17 Å, where Cd had 4 Te at 2.80 Å (of which 1 Te is now 4.61 Å away), and lies 2.2 Å off the site.", "At a charge of −1 it has moved so far that it is really an interstitial beside a vacancy. Only the nearest neighbours are listed, so longer bonds may be left out.", "The level (+1/−1) lies so near the conduction-band bottom that the charge −1 may not be stable.", "The remaining notes are on the crystal's structure and ground state.", "Another structure of this formula, one from the Materials Project in space group I-42d, lies 15 meV per atom below the crystal."], "on_the_method": {"known_error": "Twenty donors' levels were 0.13 eV from measured ones on average, but the eight deeper than 0.1 eV were 0.3 off and the worst 1.2."}}, "run_times": {"this_property": ["Our DFT code, r²SCAN single point, 2 runs (8 atoms): 11 s (45 k-points) and 26 s (160 k-points) on 4 vCPUs (AMD EPYC).", "Our DFT code, r²SCAN single point with band energies, 2 runs (8 atoms, 45 k-points): 12 s (bands at 5 k-points) and 32 s (bands at 92 k-points) on 4 vCPUs (AMD EPYC).", "Our DFT code, HSE06 single point (8 atoms, 72 k-points): 2.5 min on 16 vCPUs (AMD EPYC).", "Our DFT code, r²SCAN single point with band energies (8 atoms, 80 k-points, bands at 4 k-points): 19 s on 4 vCPUs (AMD EPYC).", "Our DFT code, r²SCAN DFPT Γ-point phonons, permittivity and Born charges with their ground state (8 atoms, 96 k-points, 450-point k-mesh for the density and further k-points of its own for the field's response): 2.1 min on 16 vCPUs (AMD EPYC).", "pydefect, finite-size charge corrections, 18 runs: 2 to 4 s each on 4 vCPUs (AMD EPYC), summing to 47 s.", "Its runs, timed or not, include those on the perfect crystal, and the semilocal search for the defect's structures."]}}